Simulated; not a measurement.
{"formula": "Nb6VW2", "space_group": "C2/m", "property": "plasma frequency and Fermi velocity", "method": {"name": "r²SCAN", "program": "The DFT code and BoltzTraP2 26.3.1", "known_error": "In our tests on 28 metals, its plasma frequencies missed the measured ones by 13% in the median and were mostly too high, most of all in the magnets Fe and FeSn, at 1.7 and 2.6 times the measured."}, "notes": ["BoltzTraP2 interpolated the bands from 7818 irreducible k-points. The sums over the Fermi surface are at 300 K, without spin–orbit coupling. The plasma frequency is Drude's, unscreened. All electrons are taken to have one mean free path λ, which isn't calculated. Correlations that make electrons heavier are left out."], "structure": {"cell": {"a": 10.261, "b": 3.235, "c": 9.718, "beta": 108.98}, "sites": [["Nb", "4i", 0.002, 0, 0.6734], ["Nb", "4i", 0.3278, 0, 0.1082], ["Nb", "4i", 0.3285, 0, 0.4394], ["V", "2a", 0, 0, 0], ["W", "4i", 0.3433, 0, 0.7863]], "relaxed_in": "r²SCAN", "starting_structure": "a calculated one from the Alexandria database"}, "values": {"plasma_frequency_eV": 6.19, "rms_fermi_velocity_1e5_m_per_s": 4.68, "resistivity_times_mean_free_path_1e-16_ohm_m2": 6.48, "lowest_plasma_frequency_eV": 5.4, "highest_plasma_frequency_eV": 7.39, "resistivity_times_mean_free_path_along_best_axis_1e-16_ohm_m2": 4.55, "resistivity_times_mean_free_path_along_worst_axis_1e-16_ohm_m2": 8.68}, "ground_state": {"method": "r²SCAN", "program": "dft", "energy_above_hull_meV_per_atom": 50, "magnetic_order": "none"}, "notes_on_the_results": {"notes": ["The plasma frequency is 7.39 eV along b, 5.60 along a and 5.40 normal to the ab plane, with a root mean square of 6.19. On their own k-mesh, these sums have 1.13 states per eV and atom at the Fermi level.", "The resistivity times λ is 4.55 × 10⁻¹⁶ Ω m² along b, 7.81 at 14° from a and 8.68 at 14° from the normal to the ab plane, with a harmonic mean of 6.48."]}, "run_times": {"this_property": ["r²SCAN single point with band energies, 16 runs (9 atoms, 288 k-points): from 10 s (bands at 132 k-points) to 29 s (bands at 1,303 k-points) on 16 vCPUs, summing to 5.3 min.", "BoltzTraP2, band interpolation and Boltzmann transport, 4 runs (9 atoms, 12 bands): from 5 s (132 irreducible k-points) to 48 s (2,881 irreducible k-points) on 4 vCPUs (AMD EPYC), summing to 72 s.", "BoltzTraP2, band interpolation and Boltzmann transport (9 atoms, 12 bands, 7,818 irreducible k-points): 2.5 min on 32 vCPUs (Intel Xeon).", "Together these used 2.8 vCPU-hours."]}}